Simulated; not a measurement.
{"formula": "BaB6", "space_group": "Pm-3m", "property": "relaxed structure and ground state", "method": {"name": "vdW-DF3-opt2", "program": "VASP 6.6.1", "in_general": "The crystal is relaxed with density functional theory in VASP, a plane-wave PAW code, using vdW-DF3-opt2, a nonlocal van der Waals functional, with spin. DFT starts from a learned potential's guess (PET-MAD or PET-OMat) where that lies near the starting structure, and from the starting structure too where the guess goes far. A few collinear magnetic orders are tried wherever a moment survives, and the relaxation keeps the starting symmetry unless such an order lowers it. All this is at 0 K, for perfectly ordered crystals, without zero-point energy, spin–orbit coupling or a Hubbard U. VASP gives the energies, forces and stresses, and our own optimiser moves the atoms and the cell, with the stress corrected for the finite cutoff."}, "structure": {"cell": {"a": 4.249}, "sites": [["Ba", "1a", 0, 0, 0], ["B", "6f", 0.2043, 0.5, 0.5]], "relaxed_in": "vdW-DF3-opt2", "starting_structure": "a measured one from the Crystallography Open Database", "before_relaxation": {"space_group": "Pm-3m", "cell": {"a": 4.268}, "sites": [["Ba", "1a", 0, 0, 0], ["B", "6f", 0.207, 0.5, 0.5]]}}, "values": {"volume_Å3_per_atom": 10.96, "density_g_per_cm3": 4.38, "formation_energy_eV_per_atom": -0.459, "band_gap_eV": 0.0, "magnetic_order": "none"}, "measured": ["Measured at an unlisted temperature: a = 4.268 Å (Comptes Rendus Hebdomadaires des Seances de l'Academie des Sciences 234, 2621, 1952; COD 1009052). The relaxed volume is 1.3% smaller. In the measured cell, the relaxed fractional coordinates put every atom within 0.02 Å of its measured place."], "notes_on_the_results": {"notes": ["Relaxed BaB₆: space group Pm-3m, 7 atoms in the primitive cell, 10.96 Å³ per atom, 4.38 g/cm³", "Neighbours: Ba has 24 B at 3.13 Å. B has 5 B (1 at 1.74 and 4 at 1.78 Å) and 4 Ba at 3.13 Å.", "Formation energy: −0.459 eV per atom, from bcc Ba (space group Im-3m) and α-rhombohedral B (space group R-3m).", "Magnetism: no moments survive from a start with parallel spins.", "Band gap (vdW-DF3-opt2): none, as the valence and conduction bands overlap, by at least 0.06 eV. The density of states at the Fermi level, averaged over about 0.1 eV, is 0.04 per eV per atom."]}, "run_times": {"this_calculation": ["VASP, vdW-DF3-opt2 single point, 2 runs (7 atoms): 16 s (54 k-points, spin-polarised, light settings) and 19 s (256 k-points) on 16 vCPUs (AMD EPYC).", "The learned potential PET-OMat, finite-difference Hessian to precondition DFT's relaxation, 2 runs (7 atoms): 10 s each on 4 vCPUs (AMD EPYC).", "VASP, vdW-DF3-opt2 relaxation, 2 runs (7 atoms): 39 s (256 k-points, 3 steps) and 45 s (128 k-points, 4 steps) on 16 vCPUs.", "VASP, vdW-DF3-opt2 single point with band energies (7 atoms, 250 k-points, bands at 309 k-points): 51 s on 16 vCPUs (AMD EPYC).", "Together these used 47 vCPU-minutes."]}}